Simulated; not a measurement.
{"material": "ZrRuSi on GaSb(001)", "family": "metallic compounds on III–V and II–VI semiconductors", "design": {"semiconductor": "GaSb", "face": "(001)", "contact": "ZrRuSi"}, "name": "ZrRuSi on GaSb(001)", "semiconductor": "GaSb", "semiconductor_face": "(001)", "contact": "ZrRuSi", "contact_structure": "relaxed from COD 1527597", "contact_space_group": "P-62m", "spin": "none, so any magnetic order is left out", "terminating_element": null, "segregated_element": null, "method": "Periodic cells of alternating semiconductor and contact, each with two interfaces and its own orientation of the contact, which takes the strain. The learned potential PET-MAD chose each cell's endings and arrangement. Our DFT code then relaxed all but the semiconductor's middle in r²SCAN (PAW, 480 eV). A barrier joins r²SCAN's Fermi level to the bulk's HSE06 band edges through the electrostatic potential in that middle, with spin–orbit coupling in the valence edge. It and the interface energy are means of the cell's two interfaces. The interface energy is against the bulk semiconductor and the strained contact, whose strain energy is the learned potential's, at the chemical potentials given, which are in the middle of any range that is left free, and against the pure element for any added atoms. That with no reservoir has each cell at the potentials that favour it least, of those that the two crystals allow. A relaxation has settled once its forces are under 0.12 eV/Å and the next step promises under 0.03 eV, or once they are under 0.35 eV/Å and two steps have gained under 0.03 eV.", "check_against_measurements": {"summary": "This method failed its comparison with measurements on such contacts. Against 47 published barriers of cleanly laid contacts on III–V crystals, nearly all pure metals and two on an antimony-covered face, it was 0.30 eV off (root mean square), and 0.19 eV too low on average. The difference between two contacts on one crystal was 0.22 eV off, which is worse than the 0.17 eV of predicting none, though the difference between two semiconductors under one metal did beat that. These compounds, the ordered alloys and interface energies are unchecked. So these values are this method's, and aren't known to be a real contact's.", "properties": {}}, "notes": ["with one cell, the barrier is that of the arrangement found, and another search could give a different one", "every interface is clean and at 0 K; the search lets the outer 3 to 4 Å of each crystal mix, which for a reactive metal can take up most or all of the contact, as that may be only 11 Å thick", "the search is short and can miss the lowest arrangement, and the barriers have no image lowering or band bending", "the k-mesh is shifted to leave out the zone's centre, so states at a band's very edge aren't sampled; a negative barrier means that the Fermi level lies in the band, and its size is rough", "VASP supplied the band edges' small steps from the k-mesh to the true extrema, and the spin–orbit shift"], "caution": "Some of these results are doubtful; see the notes after them.", "electron_barrier_eV": 0.53, "hole_barrier_eV": 0.01, "hse06_band_gap_eV": 0.54, "interface_energy_J_per_m2": 1.1, "interface_energy_with_no_reservoir_J_per_m2": 2.57, "values_are": "means over the cells", "cells_without_a_result": 0, "barrier_standard_error_eV": 0.14, "barrier_standard_error_is": "from the 0.14 eV by which such a contact's cells usually scatter", "chemical_potentials_against_the_elements_eV": {"Ga": -0.23, "Sb": -0.23, "Zr": -0.99, "Ru": -0.99, "Si": -0.99}, "cells": [{"contact_face": "(10-10)", "contact_strains_percent": [-2.4, -6.3], "area_angstrom2": 112.8, "formula": "Ga53Ru30Sb56Si30Zr40", "electron_barrier_eV": 0.53, "hole_barrier_eV": 0.01, "interface_energy_J_per_m2": 1.1, "rough_electron_barriers_at_the_semiconductors_upper_and_lower_faces_from_the_field_in_its_middle_eV": [0.44, 0.61], "k_mesh": [4, 2, 1], "largest_force_eV_per_angstrom": 0.11, "relaxation_settled": true, "thickest_mixed_layer_angstrom": 0.0, "contact_atoms": 100, "contact_atoms_over_3.6_angstrom_from_the_semiconductors": 64, "structure_from_the_learned_potential": {"lattice_angstrom": [[4.336, 8.672, 0.0], [-8.672, 8.672, 0.0], [2.388, 0.51, 41.446]], "species": ["Ru", "Ru", "Ru", "Ru", "Ru", "Si", "Si", "Si", "Si", "Si", "Zr", "Zr", "Zr", "Zr", "Zr", "Zr", "Zr", "Zr", "Zr", "Zr", "Sb", "Sb", "Sb", "Sb", "Sb", "Sb", "Sb", "Ga", "Sb", "Ga", "Ga", "Ga", "Ga", "Ga", "Sb", "Sb", "Sb", "Sb", "Sb", "Sb", "Ga", "Ga", "Ga", "Ga", "Ga", "Ga", "Sb", "Sb", "Sb", "Sb", "Sb", "Sb", "Ga", "Ga", "Ga", "Ga", "Ga", "Ga", "Sb", "Sb", "Sb", "Sb", "Sb", "Sb", "Ga", "Ga", "Ga", "Ga", "Ga", "Ga", "Sb", "Sb", "Sb", "Sb", "Sb", "Sb", "Ga", "Ga", "Ga", "Ga", "Ga", "Ga", "Sb", "Sb", "Sb", "Sb", "Sb", "Sb", "Ga", "Ga", "Ga", "Ga", "Ga", "Ga", "Sb", "Sb", "Sb", "Sb", "Sb", "Sb", "Ga", "Ga", "Ga", "Ga", "Ga", "Ga", "Sb", "Sb", "Sb", "Sb", "Sb", "Sb", "Ga", "Ga", "Ga", "Ga", "Ga", "Ga", "Sb", "Sb", "Ga", "Sb", "Sb", "Ga", "Sb", "Sb", "Ga", "Ga", "Ga", "Zr", "Zr", "Zr", "Zr", "Zr", "Zr", "Zr", "Zr", "Zr", "Zr", "Si", "Si", "Si", "Si", "Si", "Ru", "Ru", "Ru", "Ru", "Ru", "Si", "Si", "Si", "Si", "Si", "Ru", "Ru", "Ru", "Ru", "Ru", "Zr", "Zr", "Zr", "Zr", "Zr", "Ru", "Ru", "Ru", "Ru", "Ru", "Si", "Si", "Si", "Si", "Si", "Zr", "Zr", "Zr", "Zr", "Zr", "Zr", "Zr", "Zr", "Zr", "Zr", "Si", "Si", "Si", "Si", "Si", "Ru", "Ru", "Ru", "Ru", "Ru", "Si", "Si", "Si", "Si", "Si", "Ru", "Ru", "Ru", "Ru", "Ru", "Zr", "Zr", "Zr", "Zr", "Zr"], "cartesian_positions_angstrom": [[-3.211, 10.763, -16.797], [3.762, 9.062, -16.728], [-2.382, 7.597, -16.732], [-1.466, 4.083, -16.686], [-4.079, 14.63, -16.655], [-5.575, 10.247, -16.337], [-4.651, 6.817, -16.249], [2.35, 5.095, -16.226], [1.467, 8.532, -16.17], [0.65, 12.09, -16.194], [-1.706, 13.194, -15.764], [0.042, 6.321, -15.682], [0.876, 2.776, -15.715], [-0.855, 9.91, -15.658], [-6.886, 8.028, -15.453], [-4.506, 12.25, -14.941], [-3.971, 8.989, -14.762], [2.102, 10.506, -14.454], [3.086, 7.175, -14.436], [-3.381, 5.511, -14.348], [-0.94, 4.236, -13.886], [-1.655, 7.765, -13.84], [-3.151, 14.452, -13.546], [1.872, 4.646, -13.513], [0.356, 0.939, -13.365], [-0.46, 11.743, -13.303], [0.915, 8.31, -12.748], [-5.438, 7.672, -12.597], [-4.395, 10.651, -12.464], [-2.205, 2.253, -11.661], [-3.108, 6.618, -11.583], [2.888, 6.63, -11.529], [-2.106, 11.045, -11.206], [-6.72, 10.665, -11.213], [-2.274, 4.448, -10.06], [-2.112, 8.666, -10.008], [-6.429, 8.358, -10.013], [-2.227, 13.367, -10.03], [2.118, 4.396, -9.989], [2.265, 8.786, -9.876], [-0.089, 4.4, -8.494], [-0.095, 13.033, -8.48], [-4.315, 12.967, -8.47], [-4.285, 8.672, -8.453], [0.047, 8.637, -8.428], [-8.574, 8.602, -8.398], [0.022, 2.185, -6.946], [-0.003, 6.498, -6.876], [-0.015, 10.852, -6.927], [-4.32, 6.505, -6.889], [-4.34, 10.826, -6.904], [-4.349, 15.12, -6.875], [-2.168, 15.176, -5.366], [-6.504, 10.84, -5.366], [2.168, 6.504, -5.366], [2.168, 10.84, -5.366], [-2.168, 6.504, -5.366], [-2.168, 10.84, -5.366], [-6.504, 8.672, -3.833], [-6.504, 13.008, -3.833], [2.168, 8.672, -3.833], [-2.168, 4.336, -3.833], [-2.168, 8.672, -3.833], [-2.168, 13.008, -3.833], [0.0, 13.008, -2.3], [-4.336, 8.672, -2.3], [-4.336, 13.008, -2.3], [4.336, 8.672, -2.3], [0.0, 4.336, -2.3], [0.0, 8.672, -2.3], [-4.336, 6.504, -0.766], [-4.336, 10.84, -0.766], [-4.336, 15.176, -0.766], [0.0, 2.168, -0.766], [0.0, 6.504, -0.766], [0.0, 10.84, -0.766], [2.168, 10.84, 0.766], [-2.168, 6.504, 0.766], [-2.168, 10.84, 0.766], [-2.168, 15.176, 0.766], [-6.504, 10.84, 0.766], [2.168, 6.504, 0.766], [-2.168, 4.336, 2.3], [-2.168, 8.672, 2.3], [-2.168, 13.008, 2.3], [-6.504, 8.672, 2.3], [-6.504, 13.008, 2.3], [2.168, 8.672, 2.3], [4.336, 8.672, 3.833], [0.0, 4.336, 3.833], [0.0, 8.672, 3.833], [0.0, 13.008, 3.833], [-4.336, 8.672, 3.833], [-4.336, 13.008, 3.833], [0.0, 2.168, 5.366], [0.0, 6.504, 5.366], [0.0, 10.84, 5.366], [-4.336, 6.504, 5.366], [-4.336, 10.84, 5.366], [-4.336, 15.176, 5.366], [-2.156, 15.148, 6.864], [-6.499, 10.877, 6.926], [2.175, 6.477, 6.863], [2.165, 10.828, 6.95], [-2.199, 6.454, 6.929], [-2.167, 10.881, 6.927], [-6.64, 8.639, 8.37], [-2.105, 8.667, 8.433], [2.126, 8.599, 8.43], [-6.394, 13.064, 8.485], [-2.222, 13.072, 8.514], [-2.108, 4.299, 8.561], [0.001, 7.589, 9.69], [-4.387, 8.633, 9.711], [-4.292, 14.244, 9.82], [0.125, 5.081, 9.888], [-0.038, 13.004, 10.018], [-4.427, 16.799, 9.951], [-4.953, 10.757, 11.197], [-4.352, 6.657, 11.441], [1.138, 4.815, 12.235], [-0.664, 11.571, 12.288], [0.292, 7.866, 12.34], [3.902, 8.694, 12.373], [-3.824, 14.375, 12.662], [-1.33, 3.806, 12.77], [-6.891, 9.758, 12.832], [-2.22, 7.327, 13.028], [-3.074, 10.724, 13.094], [-4.532, 8.497, 13.793], [-5.435, 12.109, 13.713], [1.574, 10.148, 13.759], [2.499, 6.795, 14.031], [-3.672, 5.04, 13.847], [0.241, 2.459, 14.824], [-0.519, 5.937, 14.745], [-1.45, 9.374, 14.772], [-2.274, 12.899, 14.74], [-7.543, 7.777, 14.743], [-6.089, 9.991, 15.351], [-5.302, 6.483, 15.353], [1.659, 4.655, 15.435], [-0.042, 11.583, 15.385], [0.794, 8.209, 15.469], [-3.847, 10.791, 15.768], [-2.936, 6.994, 15.782], [-2.11, 3.65, 15.853], [-4.691, 13.887, 15.841], [3.036, 9.062, 15.851], [-4.505, 16.009, 17.063], [-0.906, 2.148, 17.427], [-1.594, 5.649, 17.239], [-2.746, 9.075, 17.169], [-3.264, 12.644, 17.3], [0.214, 4.175, 17.327], [-0.741, 7.898, 17.312], [-1.518, 11.094, 17.284], [-2.477, 14.866, 17.287], [-7.629, 9.488, 17.28], [1.652, 6.534, 17.367], [0.94, 10.082, 17.402], [-4.358, 4.842, 17.294], [-5.183, 8.342, 17.315], [-5.946, 11.81, 17.366], [-4.718, 14.105, 18.75], [3.129, 8.713, 18.759], [-2.149, 3.81, 18.753], [-2.962, 7.003, 18.707], [-3.842, 10.691, 18.723], [1.672, 4.686, 19.318], [0.792, 8.187, 19.31], [-0.084, 11.666, 19.289], [-5.269, 6.464, 19.269], [-6.129, 9.934, 19.286], [-7.551, 7.679, 19.68], [0.266, 2.447, 19.815], [-0.58, 5.934, 19.76], [-1.51, 9.384, 19.682], [-2.324, 12.91, 19.799], [2.406, 6.785, 20.855], [1.611, 10.292, 20.755], [-3.694, 5.062, 20.867], [-4.471, 8.55, 20.769], [-5.382, 12.013, 20.878], [-3.97, 14.302, 21.297], [-0.494, 0.341, 21.307], [-1.38, 3.878, 21.308], [-2.23, 7.296, 21.263], [-3.089, 10.798, 21.251], [-6.037, 6.424, 21.839], [-6.862, 9.629, 21.814], [0.923, 4.529, 21.853], [0.048, 8.073, 21.821], [-0.77, 11.336, 21.78], [-5.388, 8.311, 23.326], [-6.688, 11.643, 23.355], [1.25, 6.5, 23.328], [0.596, 9.99, 23.251], [-4.958, 4.738, 23.322], [-5.469, 13.816, 23.298], [2.391, 8.522, 23.309], [-2.915, 3.59, 23.291], [-3.684, 6.73, 23.267], [-4.654, 10.525, 23.212], [-3.789, 16.158, 23.285], [-0.537, 2.209, 23.286], [-1.226, 5.754, 23.254], [-2.19, 9.158, 23.207], [-3.034, 12.674, 23.209]]}, "structure_relaxed_in_r2scan": {"lattice_angstrom": [[4.336, 8.672, 0.0], [-8.672, 8.672, 0.0], [2.392, 0.538, 41.47]], "species": ["Ru", "Ru", "Ru", "Ru", "Ru", "Si", "Si", "Si", "Si", "Si", "Zr", "Zr", "Zr", "Zr", "Zr", "Zr", "Zr", "Zr", "Zr", "Zr", "Sb", "Sb", "Sb", "Sb", "Sb", "Sb", "Sb", "Ga", "Sb", "Ga", "Ga", "Ga", "Ga", "Ga", "Sb", "Sb", "Sb", "Sb", "Sb", "Sb", "Ga", "Ga", "Ga", "Ga", "Ga", "Ga", "Sb", "Sb", "Sb", "Sb", "Sb", "Sb", "Ga", "Ga", "Ga", "Ga", "Ga", "Ga", "Sb", "Sb", "Sb", "Sb", "Sb", "Sb", "Ga", "Ga", "Ga", "Ga", "Ga", "Ga", "Sb", "Sb", "Sb", "Sb", "Sb", "Sb", "Ga", "Ga", "Ga", "Ga", "Ga", "Ga", "Sb", "Sb", "Sb", "Sb", "Sb", "Sb", "Ga", "Ga", "Ga", "Ga", "Ga", "Ga", "Sb", "Sb", "Sb", "Sb", "Sb", "Sb", "Ga", "Ga", "Ga", "Ga", "Ga", "Ga", "Sb", "Sb", "Sb", "Sb", "Sb", "Sb", "Ga", "Ga", "Ga", "Ga", "Ga", "Ga", "Sb", "Sb", "Ga", "Sb", "Sb", "Ga", "Sb", "Sb", "Ga", "Ga", "Ga", "Zr", "Zr", "Zr", "Zr", "Zr", "Zr", "Zr", "Zr", "Zr", "Zr", "Si", "Si", "Si", "Si", "Si", "Ru", "Ru", "Ru", "Ru", "Ru", "Si", "Si", "Si", "Si", "Si", "Ru", "Ru", "Ru", "Ru", "Ru", "Zr", "Zr", "Zr", "Zr", "Zr", "Ru", "Ru", "Ru", "Ru", "Ru", "Si", "Si", "Si", "Si", "Si", "Zr", "Zr", "Zr", "Zr", "Zr", "Zr", "Zr", "Zr", "Zr", "Zr", "Si", "Si", "Si", "Si", "Si", "Ru", "Ru", "Ru", "Ru", "Ru", "Si", "Si", "Si", "Si", "Si", "Ru", "Ru", "Ru", "Ru", "Ru", "Zr", "Zr", "Zr", "Zr", "Zr"], "cartesian_positions_angstrom": [[-3.205, 10.754, -16.789], [3.783, 9.029, -16.733], [-2.336, 7.503, -16.718], [-1.454, 4.136, -16.668], [-4.062, 14.563, -16.686], [-5.583, 10.229, -16.371], [-4.64, 6.757, -16.263], [2.343, 5.103, -16.235], [1.486, 8.521, -16.17], [0.658, 12.05, -16.232], [-1.707, 13.132, -15.751], [0.026, 6.343, -15.707], [0.896, 2.78, -15.684], [-0.842, 9.843, -15.618], [-6.838, 7.968, -15.42], [-4.561, 12.207, -14.941], [-4.002, 8.963, -14.781], [2.132, 10.542, -14.468], [3.091, 7.149, -14.425], [-3.332, 5.454, -14.425], [-0.894, 4.248, -13.828], [-1.716, 7.767, -13.772], [-3.19, 14.401, -13.619], [1.855, 4.654, -13.487], [0.339, 0.866, -13.414], [-0.435, 11.773, -13.328], [0.888, 8.347, -12.932], [-5.442, 7.705, -12.557], [-4.366, 10.648, -12.475], [-2.183, 2.187, -11.629], [-3.203, 6.612, -11.468], [2.852, 6.728, -11.508], [-2.1, 11.046, -11.196], [-6.694, 10.709, -11.218], [-2.269, 4.409, -10.065], [-2.114, 8.66, -9.987], [-6.458, 8.392, -9.992], [-2.203, 13.384, -10.032], [2.143, 4.447, -9.995], [2.229, 8.779, -9.836], [-0.066, 4.408, -8.503], [-0.092, 13.029, -8.461], [-4.297, 12.977, -8.467], [-4.297, 8.69, -8.44], [0.018, 8.63, -8.391], [-8.606, 8.628, -8.365], [0.025, 2.204, -6.937], [-0.006, 6.488, -6.869], [-0.015, 10.849, -6.914], [-4.321, 6.508, -6.893], [-4.343, 10.839, -6.898], [-4.347, 15.126, -6.874], [-2.168, 15.176, -5.366], [-6.504, 10.84, -5.366], [2.168, 6.504, -5.366], [2.168, 10.84, -5.366], [-2.168, 6.504, -5.366], [-2.168, 10.84, -5.366], [-6.504, 8.672, -3.833], [-6.504, 13.008, -3.833], [2.168, 8.672, -3.833], [-2.168, 4.336, -3.833], [-2.168, 8.672, -3.833], [-2.168, 13.008, -3.833], [0.0, 13.008, -2.3], [-4.336, 8.672, -2.3], [-4.336, 13.008, -2.3], [4.336, 8.672, -2.3], [0.0, 4.336, -2.3], [0.0, 8.672, -2.3], [-4.336, 6.504, -0.766], [-4.336, 10.84, -0.766], [-4.336, 15.176, -0.766], [0.0, 2.168, -0.766], [0.0, 6.504, -0.766], [0.0, 10.84, -0.766], [2.168, 10.84, 0.766], [-2.168, 6.504, 0.766], [-2.168, 10.84, 0.766], [-2.168, 15.176, 0.766], [-6.504, 10.84, 0.766], [2.168, 6.504, 0.766], [-2.168, 4.336, 2.3], [-2.168, 8.672, 2.3], [-2.168, 13.008, 2.3], [-6.504, 8.672, 2.3], [-6.504, 13.008, 2.3], [2.168, 8.672, 2.3], [4.336, 8.672, 3.833], [0.0, 4.336, 3.833], [0.0, 8.672, 3.833], [0.0, 13.008, 3.833], [-4.336, 8.672, 3.833], [-4.336, 13.008, 3.833], [0.0, 2.168, 5.366], [0.0, 6.504, 5.366], [0.0, 10.84, 5.366], [-4.336, 6.504, 5.366], [-4.336, 10.84, 5.366], [-4.336, 15.176, 5.366], [-2.166, 15.16, 6.867], [-6.497, 10.875, 6.925], [2.178, 6.507, 6.866], [2.162, 10.824, 6.934], [-2.196, 6.452, 6.916], [-2.165, 10.884, 6.919], [-6.694, 8.648, 8.396], [-2.09, 8.662, 8.417], [2.129, 8.631, 8.456], [-6.397, 13.073, 8.481], [-2.251, 13.07, 8.524], [-2.088, 4.288, 8.548], [0.004, 7.566, 9.675], [-4.386, 8.61, 9.634], [-4.333, 14.259, 9.845], [0.127, 5.068, 9.903], [-0.019, 13.018, 9.954], [-4.472, 16.849, 10.074], [-4.973, 10.713, 11.163], [-4.398, 6.67, 11.395], [1.143, 4.603, 12.262], [-0.722, 11.572, 12.254], [0.253, 7.874, 12.345], [3.832, 8.878, 12.522], [-3.801, 14.347, 12.707], [-1.36, 3.86, 12.736], [-6.889, 9.765, 12.776], [-2.246, 7.319, 12.946], [-3.089, 10.716, 13.036], [-4.544, 8.49, 13.772], [-5.405, 12.092, 13.674], [1.518, 10.224, 13.682], [2.481, 6.773, 13.984], [-3.721, 5.041, 13.79], [0.228, 2.486, 14.753], [-0.543, 5.955, 14.744], [-1.445, 9.359, 14.722], [-2.26, 12.897, 14.702], [-7.51, 7.746, 14.693], [-6.088, 10.003, 15.302], [-5.278, 6.488, 15.359], [1.665, 4.656, 15.375], [-0.04, 11.592, 15.365], [0.814, 8.239, 15.422], [-3.833, 10.798, 15.767], [-2.908, 6.98, 15.77], [-2.083, 3.657, 15.809], [-4.676, 13.882, 15.803], [3.065, 9.077, 15.762], [-4.497, 16.004, 16.993], [-0.917, 2.14, 17.412], [-1.542, 5.656, 17.245], [-2.723, 9.076, 17.15], [-3.224, 12.654, 17.275], [0.232, 4.153, 17.304], [-0.714, 7.906, 17.306], [-1.494, 11.1, 17.292], [-2.466, 14.873, 17.283], [-7.628, 9.5, 17.243], [1.642, 6.524, 17.327], [0.944, 10.08, 17.391], [-4.327, 4.849, 17.284], [-5.168, 8.369, 17.28], [-5.927, 11.814, 17.325], [-4.698, 14.101, 18.725], [3.139, 8.67, 18.705], [-2.143, 3.83, 18.741], [-2.936, 6.986, 18.704], [-3.841, 10.716, 18.705], [1.678, 4.669, 19.283], [0.796, 8.189, 19.29], [-0.072, 11.67, 19.283], [-5.252, 6.476, 19.243], [-6.119, 9.941, 19.254], [-7.541, 7.683, 19.654], [0.269, 2.431, 19.796], [-0.551, 5.937, 19.807], [-1.506, 9.398, 19.679], [-2.309, 12.916, 19.818], [2.41, 6.769, 20.802], [1.628, 10.286, 20.724], [-3.674, 5.071, 20.845], [-4.473, 8.563, 20.749], [-5.36, 12.02, 20.868], [-3.962, 14.318, 21.297], [-0.494, 0.33, 21.289], [-1.375, 3.856, 21.3], [-2.226, 7.315, 21.265], [-3.078, 10.804, 21.281], [-6.027, 6.436, 21.844], [-6.866, 9.684, 21.815], [0.954, 4.404, 21.854], [0.036, 8.164, 21.826], [-0.757, 11.302, 21.785], [-5.37, 8.303, 23.344], [-6.654, 11.662, 23.441], [1.234, 6.494, 23.218], [0.64, 9.997, 23.293], [-4.933, 4.724, 23.291], [-5.479, 13.861, 23.297], [2.413, 8.501, 23.296], [-2.888, 3.574, 23.294], [-3.67, 6.743, 23.266], [-4.646, 10.501, 23.212], [-3.76, 16.187, 23.282], [-0.522, 2.193, 23.283], [-1.231, 5.742, 23.223], [-2.165, 9.159, 23.235], [-3.038, 12.702, 23.226]]}}], "notes_on_the_results": {"notes": ["at hole barriers under −0.07 eV the Fermi level is inside r²SCAN's own valence band, whose holes may hold the barrier up", "the search could add or remove atoms at the chemical potentials given, as if from a reservoir, and the interface energy includes what that gained; had the two crystals been their only source, with pure elements left over, the same cells would give 2.57 J/m², or less if those elements reacted in turn", "the calculated gap is 0.2 to 0.4 eV narrower than the measured one"]}, "run_times": ["structure search with the learned potential PET-MAD (209 atoms): 1,343 s on 16 vCPUs (AMD EPYC).", "r²SCAN relaxation in our DFT code (209 atoms): 227 s on 60 vCPUs (AMD EPYC).", "r²SCAN single point in our DFT code (209 atoms): 1,255 s on 60 vCPUs (Intel Xeon)."]}